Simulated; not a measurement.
{"formula": "Ba2TiSnO6", "space_group": "Fm-3m", "property": "point defect", "of": {"defect": "N on O's site"}, "method": {"name": "HSE06 supercell at one k-point, with the atoms held where r²SCAN left them after a search in PBEsol, and corrected for its size", "program": "VASP 6.6.1, with our DFT code for the band gap and the permittivities, and pydefect 0.10.1 for the correction"}, "notes": ["Charges from +1 to −1 were calculated, in a supercell of 60 atoms whose images lie 9.9 Å apart. There, at one mean-value k-point, away from Γ, VASP relaxed ten defect structures with PBEsol, and then, with r²SCAN, the best at each charge that the defect held. A relaxation stops, often at its first step in the second functional, once it is predicted to gain under 4 meV more in the first or 8 meV in the second, and that gain is counted. One that runs out of steps may have up to 50 meV left. The size correction (after Kumagai and Oba) uses a static permittivity of 30.", "VASP then ran HSE06 on three of the defect's structures and on the perfect cell, with the atoms held. Those are the states that were stable in r²SCAN or might become so, and the hybrid hasn't tested any other charge. The valence-band top is the perfect cell's highest level, moved by r²SCAN's step from its k-point to the true top, and the gap of 4.5 eV is HSE06's by our DFT code. These values leave out spin–orbit coupling, which hardly changes the ground state's gap.", "Each charge's spin was chosen at a k-point that splits degenerate levels, and in PBEsol unless another came close there, so a higher one may be the true one. Only the nearest neighbours are listed, so longer bonds may be left out.", "In such a compound of Ti, HSE06's gap may be too wide as well as too narrow, and the levels' depths err with it.", "The remaining notes are on the crystal's structure and ground state.", "In a wide-gap oxide of Ti, V, Nb, Ta, Mo or W, the gap in r²SCAN is typically 0 to 15% below the measured edge of absorption, by our tests."], "values": {"host_band_gap_eV": 4.48, "stable_charges": [1, 0, -1], "transition_levels": [{"charges": "+1/0", "above_valence_band_eV": 1.31, "below_conduction_band_eV": 3.18}, {"charges": "0/-1", "above_valence_band_eV": 1.71, "below_conduction_band_eV": 2.77}]}, "structure": {"cell": {"a": 8.124}, "sites": [["Ba", "8c", 0.25, 0.25, 0.25], ["Ti", "4a", 0, 0, 0], ["Sn", "4b", 0.5, 0.5, 0.5], ["O", "24e", 0.2441, 0, 0]], "relaxed_in": "r²SCAN", "starting_structure": "a calculated one from the Alexandria database"}, "ground_state": {"method": "r²SCAN", "program": "our DFT code", "energy_above_hull_meV_per_atom": 0, "magnetic_order": "none"}, "notes_on_the_results": {"notes": ["As the Fermi level rises through the gap, the defect's charge goes from +1 to 0, then −1. (+1/0) lies 1.31 eV above the valence-band top and 3.18 eV below the conduction-band bottom. (0/−1) lies 1.71 eV above the valence-band top and 2.77 eV below the conduction-band bottom.", "Counting from the valence-band top, the study from r²SCAN's energies, in the same gap, has (+1/0) at 1.37 eV; (0/−1) at 1.81 eV.", "At a charge of −1, it has 1 Ti at 1.83 Å, 1 Sn at 2.07 Å and 4 Ba at 2.88 Å, where O had 1 Ti at 1.98 Å, 1 Sn at 2.08 Å and 4 Ba at 2.87 Å. At a charge of 0, with one unpaired electron and 71% of the atoms' spin on one N, it has 1 Ti at 2.02 Å, 1 Sn at 2.11 Å and 4 Ba at 2.89 Å, where O had 1 Ti at 1.98 Å, 1 Sn at 2.08 Å and 4 Ba at 2.87 Å. At a charge of +1, with two unpaired electrons and 72% of the atoms' spin on one N, it has 1 Ti at 2.13 Å, 1 Sn at 2.17 Å and 4 Ba at 2.93 Å, where O had 1 Ti at 1.98 Å, 1 Sn at 2.08 Å and 4 Ba at 2.87 Å."], "on_the_method": {"known_error": "Only two deep acceptors' levels were checked, which were 0.06 and 0.13 eV deeper than measured."}}, "run_times": {"this_property": ["Our DFT code, HSE06 single point (10 atoms, 4×4×4 k-mesh): 8 s on 16 vCPUs (AMD EPYC).", "Our DFT code, r²SCAN single point with band energies (10 atoms, 5×5×5 k-mesh, bands at 4 k-points): 8 s on 4 vCPUs (Intel Xeon).", "Our DFT code, r²SCAN DFPT Γ-point phonons, permittivity and Born charges with their ground state (10 atoms, 4×4×4 k-mesh, further k-points of its own for the field's response): 24 s on 4 vCPUs (AMD EPYC).", "pydefect, finite-size charge corrections, 11 runs: 1 to 3 s each on 4 vCPUs (AMD EPYC), summing to 18 s.", "Its runs, timed or not, include those on the perfect crystal, and the semilocal search for the defect's structures."]}}